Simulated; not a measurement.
{"formula": "Nb2Ir2GaSb", "space_group": "I-42d", "property": "point defect", "of": {"defect": "Nb vacancy"}, "method": {"name": "r²SCAN supercell at one k-point, searched from several starting structures in PBEsol, corrected for its size, and set against HSE06's band edges", "program": "VASP 6.6.1, with our DFT code for the band edges and the permittivity, and pydefect 0.10.1 for the correction"}, "notes": ["Charges from +3 to −3 were calculated, in a supercell of 60 atoms whose images lie 11.4 Å apart. There, at one mean-value k-point, away from Γ, VASP relaxed 19 defect structures with PBEsol, and then, with r²SCAN, the best at each charge that the defect held. A relaxation stops, often at its first step in the second functional, once it is predicted to gain under 4 meV more in the first or 8 meV in the second, and that gain is counted. One that runs out of steps may have up to 50 meV left. The size correction (after Kumagai and Oba) uses a static permittivity of 28, from our DFT code's perturbation theory with r²SCAN. That functional gives this crystal a direct gap of only 0.55 eV, so the permittivity is a rough one, from a coarse k-mesh that avoids the points of high symmetry.", "The remaining notes are on the crystal's structure and ground state.", "In an intermetallic compound, boride, carbide or silicide of a transition metal, the gap in r²SCAN can be too wide as well as too narrow."], "values": {"host_band_gap_eV": 0.97, "stable_charges": [1, 0, -1, -2, -3], "transition_levels": [{"charges": "+1/0", "above_valence_band_eV": 0.58, "below_conduction_band_eV": 0.4}, {"charges": "0/-1", "above_valence_band_eV": 0.65, "below_conduction_band_eV": 0.32}, {"charges": "-1/-2", "above_valence_band_eV": 0.66, "below_conduction_band_eV": 0.31}, {"charges": "-2/-3", "above_valence_band_eV": 0.81, "below_conduction_band_eV": 0.17}], "formation_energy_with_fermi_level_at_valence_band_top_eV": {"+1": 2.75, "0": 3.33, "-1": 3.98, "-2": 4.64, "-3": 5.45}, "formation_energy_with_fermi_level_in_mid_gap_eV": 3.24, "growth_for_these_energies": {"favours_the_defect": "most", "chemical_potentials_from_elements_at_0_K_eV": {"Nb": -1.07}, "in_equilibrium_with": ["solid Ir₃Ga₅ from the Materials Project", "solid NbIr₃ from the Materials Project", "solid IrSb₂ from the Materials Project"]}, "opposite_growth": {"chemical_potentials_from_elements_at_0_K_eV": {"Nb": -0.28}, "in_equilibrium_with": ["solid Nb₃Ir from the Materials Project", "solid Nb₅Ga₂Sb from Alexandria", "solid Nb₃Sb from the Materials Project"], "adds_to_formation_energy_eV": 0.78}, "unpaired_electrons": {"+1": 0, "0": 1, "-1": null, "-2": null, "-3": null}, "capture_of_a_carrier": {"charge_before": 0, "captures": "hole", "zero_phonon_line_eV": 0.58, "relaxation_energy_eV": 0.14, "mean_phonon_energy_meV": 18, "huang_rhys_factor": 8.0, "classical_barrier_to_nonradiative_capture_eV": 0.33, "emission_peak_if_radiative_eV": 0.43, "emission_width_at_300_K_eV": 0.21}}, "structure": {"cell": {"a": 6.107, "c": 12.198}, "sites": [["Nb", "8c", 0, 0, 0.2445], ["Ir", "8d", 0.2458, 0.25, 0.125], ["Ga", "4a", 0, 0, 0], ["Sb", "4b", 0, 0, 0.5]], "relaxed_in": "r²SCAN", "starting_structure": "a calculated one from the Open Quantum Materials Database"}, "ground_state": {"method": "r²SCAN", "program": "our DFT code", "energy_above_hull_meV_per_atom": 0, "magnetic_order": "none"}, "notes_on_the_results": {"notes": ["Aligned by the mean electrostatic potential, HSE06's valence-band top lies 0.26 eV below r²SCAN's, and its conduction-band bottom 0.17 eV above r²SCAN's, whose gap is 0.54 eV with the supercell's settings. These values leave out spin–orbit coupling, which narrows the ground state's gap by 0.02 eV. Unless it is said below, a deep level stays put while those edges move, so its depth changes by that edge's shift.", "At a charge of +1, its 4 nearest Ir (at first 2.59 to 2.70 Å away) move about 0.05 Å inwards, its 3 nearest Ga (at first 2.98 to 3.05 Å away) move about 0.05 Å outwards, and its 3 nearest Sb (at first 3.05 to 3.12 Å away) move about 0.05 Å inwards. At a charge of 0, with one unpaired electron and 50% of the atoms' spin on two Ir and two Nb, its 4 nearest Ir (at first 2.59 to 2.70 Å away) move by under 0.05 Å on average, its 3 nearest Ga (at first 2.98 to 3.05 Å away) move about 0.05 Å outwards, and its 3 nearest Sb (at first 3.05 to 3.12 Å away) move about 0.05 Å inwards. At a charge of −1, with two unpaired electrons and 46% of the atoms' spin on four Ir and one Nb, its 4 nearest Ir (at first 2.59 to 2.70 Å away) move about 0.05 Å outwards, its 3 nearest Ga (at first 2.98 to 3.05 Å away) move about 0.05 Å outwards, and its 3 nearest Sb (at first 3.05 to 3.12 Å away) move about 0.1 Å inwards. At a charge of −2, with three unpaired electrons and 48% of the atoms' spin on four Ir and two Nb, its 4 nearest Ir (at first 2.59 to 2.70 Å away) move about 0.1 Å outwards, its 3 nearest Ga (at first 2.98 to 3.05 Å away) move by under 0.05 Å on average, and its 3 nearest Sb (at first 3.05 to 3.12 Å away) move about 0.1 Å inwards. At a charge of −3, with two unpaired electrons and 44% of the atoms' spin on three Ir and one Nb, its 4 nearest Ir (at first 2.59 to 2.70 Å away) move about 0.1 Å outwards, its 3 nearest Ga (at first 2.98 to 3.05 Å away) move about 0.05 Å inwards, and its 3 nearest Sb (at first 3.05 to 3.12 Å away) move about 0.15 Å inwards.", "At a charge of 0 the defect can capture a hole from the valence-band top, which frees 0.58 eV. The atoms then move, by 2.1 amu^½ Å in mass-weighted distance, and give 0.14 eV to phonons, so the emission peaks at 0.43 eV. Of that relaxation, 0.03 eV is the correction for the cell's size, mostly for the ions' polarisation beyond it. The motion and its forces are only those within the cell. By the forces that set off that motion, the phonons' mean energy is 18 meV, and so the Huang–Rhys factor is 8.0. That makes the band 0.12 eV wide at half its height in the cold, and 0.21 eV at 300 K. The two states' parabolas cross 0.33 eV up, which is the classical barrier to capture without light. Any error in HSE06's gap passes into these energies. Stiff modes rule the phonons' mean energy, so the Huang–Rhys factor is a lower bound. In our tests in GaN, this method's emission peaks were 0.15 to 0.9 eV too low.", "The spin isn't settled, since with no unpaired electrons the charge of −1 lies only about 0.01 eV higher than with two; and with one unpaired electron the charge of −2 lies only about 0.04 eV higher than with three; and with no unpaired electrons the charge of −3 lies only about 0.01 eV higher than with two. That near the conduction-band bottom, and at so high a charge, (−2/−3) may not lie in the gap at all, given the error of the correction for the cell's size.", "The level (−2/−3) lies inside r²SCAN's own conduction band, and would leave the gap if it moved with that edge to HSE06's. The charges 0, −1 and −2 are stable by 0.07 eV at most, which is within this method's error, so they may not all be stable. Each charge's spin was chosen at a k-point that splits degenerate levels, and in PBEsol unless another came close there, so a higher one may be the true one."], "on_the_method": {"known_error": "This sort of defect wasn't checked systematically, but donors' levels deeper than 0.1 eV were 0.4 eV from measured ones on average, and anion vacancies' 0.6 eV; formation energies were 0.5 eV off for Schottky and Frenkel pairs, nearly all in halides, and a like calculation of neutral oxygen vacancies was 0.8 eV off."}}, "run_times": {"this_property": ["Our DFT code, r²SCAN single point (12 atoms, 36 k-points): 15 s on 4 vCPUs (Intel Xeon).", "Our DFT code, HSE06 single point with band energies (12 atoms, 75 k-points, bands at 4 k-points): 89 s on 16 vCPUs (AMD EPYC).", "Our DFT code, r²SCAN single point with band energies (12 atoms, 75 k-points, bands at 4 k-points): 15 s on 4 vCPUs (Intel Xeon).", "Our DFT code, r²SCAN DFPT permittivity and Born charges with their ground state (12 atoms, 32 k-points): 17 min on 4 vCPUs (Intel Xeon).", "Our DFT code, r²SCAN DFPT Γ-point phonons with their ground state (12 atoms, 32 k-points): 15 min on 16 vCPUs (Intel Xeon).", "pydefect, finite-size charge corrections, 25 runs: 2 to 3 s each on 4 vCPUs (AMD EPYC), summing to 51 s.", "Its runs, timed or not, include those on the perfect crystal, and any on an element, but not those behind its hull of competing phases."]}}